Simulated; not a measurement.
{"material": "amorphous Lu₀.₈Hf₀.₂O₁.₆ on Ge", "family": "amorphous insulators on silicon, germanium and other cubic channels", "design": {"channel": "Ge", "host": "Lu", "guest": "Hf", "share": 0.2, "nitrogen": 0}, "what": "one periodic stack of amorphous Lu₀.₈Hf₀.₂O₁.₆ and Ge(001), with two interfaces", "formula": "Hf9Lu36Ge88O88", "method": "A stack is periodic, with two abrupt interfaces on Ge(001), and has no native oxide, interlayer, hydrogen or fixed charge. The insulator has just enough extra anions to take the electrons of the faces' cut bonds. The insulator was melted and quenched between the faces by the learned potential PET-MAD, with every mass set to 25 u, under restraints that keep the channel whole, its back bonds free of anions, the anions apart and the film unpolarised. Then r²SCAN relaxed it for up to about eight steps at one k-point, with the channel's inner planes held, and lined up the two sides by the potentials at their atoms. The insulator's edges are medians over 6 cells of the glass alone, which PET-MAD quenched and r²SCAN relaxed. They are from PBE0 with 1/ε∞ of exact exchange, in one snapshot of PET-MAD's zero-point and 300 K vibrations. The channel's edges are HSE06's at r²SCAN's lattice, with the valence edge raised as spin–orbit coupling raises r²SCAN's. The code is our DFT code, but for the channel's lattice and spin–orbit shift and the glass's ε∞, which are VASP's.", "check_against_measurements": {"summary": "This method failed its check, against internal photoemission from one group on 12 channels and photoemission from seven groups on silicon. Between channels, a change in the insulator's conduction edge over the channel's valence edge was 0.68 eV off (root mean square), where 0.5 was allowed and predicting no change gives 0.70. A change of insulator was 0.69 eV off for electrons, against 0.64, and 0.87 for holes, against 0.92. Without silica, both were about twice as far off as predicting no change. Against internal photoemission, the conduction edges of insulators other than silica lay 0.5 eV too low on silicon, on average, and 0.5 eV too high on germanium. Barriers for holes were 0.7 eV too high on average, and Al₂O₃'s and HfO₂'s on silicon 0.9 to 2.3 eV too high. Nine of the alloy channels weren't compared, SiGe among them. The channel's gap, which the barrier for electrons subtracts, is unchecked, as are the density, the permittivity and the bonds.", "properties": {}}, "caveats": ["The potential feels no long-range field, and it sets where the ions near the interface end up, and so the interface's dipole. Melting eight pairs again in r²SCAN moved their mean barriers by up to 0.7 eV, and the standard errors leave that out.", "A stack has a gap if r²SCAN gives it over 0.3 eV at its one k-point. The others are averaged in, and the mean is unsound if they are the majority.", "By our own rule, a cell is partly crystallised if its cations' strongest Bragg peak is over half a perfect crystal's. Glassy ones have 0.15 to 0.4 of it, and some lie between.", "The hybrid's gaps of these glasses can miss those of real films by about 2 eV either way. Silica's is 9.9 eV against a measured 8.9 (Afanas'ev and Stesmans, 2000)."], "this_stack": {"electron_barrier_ev": 2.943, "hole_barrier_ev": 2.253, "r2scan_gap_at_one_k_point_ev": 0.877}, "mean_of_all_stacks": {"electron_barrier_ev": 2.73, "hole_barrier_ev": 2.466, "percent_with_a_gap": 100.0}, "partly_crystallised": false, "strongest_bragg_peak_of_the_cations": 0.279, "mean_atom_of_the_channel_faces": {"bonds_to_insulator_anions": 2.0, "bonds_to_insulator_cations": 0.0, "bonds_along_the_face": 0.0, "share_with_under_four_bonds": 0.0}, "largest_force_left_ev_angstrom": 0.536, "quench_ps": 13.8, "structure_from_learned_potential": {"lattice_angstrom": [[11.361, 0.0, 0.0], [0.0, 11.361, 0.0], [0.0, 0.0, 30.188]], "sites_fractional": [["Ge", 0.983, 0.0126, 0.4625], ["Ge", 0.2625, 0.2798, 0.4742], ["Ge", 0.0117, 0.5088, 0.4603], ["Ge", 0.2197, 0.7212, 0.4717], ["Ge", 0.4993, 0.0283, 0.4751], ["Ge", 0.738, 0.2175, 0.4771], ["Ge", 0.4783, 0.4935, 0.4763], ["Ge", 0.7893, 0.8009, 0.4751], ["Ge", 0.1341, 0.3774, 0.4186], ["Ge", 0.3708, 0.1371, 0.4254], ["Ge", 0.1197, 0.8744, 0.4248], ["Ge", 0.3714, 0.6244, 0.4247], ["Ge", 0.6302, 0.3787, 0.4332], ["Ge", 0.8647, 0.1377, 0.417], ["Ge", 0.618, 0.8799, 0.4309], ["Ge", 0.8719, 0.6415, 0.4245], ["Ge", 0.003, 0.2543, 0.3747], ["Ge", 0.2508, 0.0012, 0.3791], ["Ge", 0.0012, 0.7516, 0.3754], ["Ge", 0.2549, 0.5039, 0.3741], ["Ge", 0.5047, 0.2575, 0.3795], ["Ge", 0.7429, 0.9961, 0.377], ["Ge", 0.5013, 0.7523, 0.3798], ["Ge", 0.7494, 0.5025, 0.3805], ["Ge", 0.125, 0.125, 0.3293], ["Ge", 0.375, 0.375, 0.3293], ["Ge", 0.125, 0.625, 0.3293], ["Ge", 0.375, 0.875, 0.3293], ["Ge", 0.625, 0.125, 0.3293], ["Ge", 0.875, 0.375, 0.3293], ["Ge", 0.625, 0.625, 0.3293], ["Ge", 0.875, 0.875, 0.3293], ["Ge", 0.0, 0.0, 0.2822], ["Ge", 0.25, 0.25, 0.2822], ["Ge", 0.0, 0.5, 0.2822], ["Ge", 0.25, 0.75, 0.2822], ["Ge", 0.5, 0.0, 0.2822], ["Ge", 0.75, 0.25, 0.2822], ["Ge", 0.5, 0.5, 0.2822], ["Ge", 0.75, 0.75, 0.2822], ["Ge", 0.125, 0.375, 0.2352], ["Ge", 0.375, 0.125, 0.2352], ["Ge", 0.125, 0.875, 0.2352], ["Ge", 0.375, 0.625, 0.2352], ["Ge", 0.625, 0.375, 0.2352], ["Ge", 0.875, 0.125, 0.2352], ["Ge", 0.625, 0.875, 0.2352], ["Ge", 0.875, 0.625, 0.2352], ["Ge", 0.0, 0.25, 0.1882], ["Ge", 0.25, 0.0, 0.1882], ["Ge", 0.0, 0.75, 0.1882], ["Ge", 0.25, 0.5, 0.1882], ["Ge", 0.5, 0.25, 0.1882], ["Ge", 0.75, 0.0, 0.1882], ["Ge", 0.5, 0.75, 0.1882], ["Ge", 0.75, 0.5, 0.1882], ["Ge", 0.125, 0.125, 0.1411], ["Ge", 0.375, 0.375, 0.1411], ["Ge", 0.125, 0.625, 0.1411], ["Ge", 0.375, 0.875, 0.1411], ["Ge", 0.625, 0.125, 0.1411], ["Ge", 0.875, 0.375, 0.1411], ["Ge", 0.625, 0.625, 0.1411], ["Ge", 0.875, 0.875, 0.1411], ["Ge", 0.0008, 0.0043, 0.0915], ["Ge", 0.2494, 0.2481, 0.0898], ["Ge", 0.0067, 0.4958, 0.0929], ["Ge", 0.2506, 0.7461, 0.0904], ["Ge", 0.5022, 0.0005, 0.0948], ["Ge", 0.7466, 0.2499, 0.0916], ["Ge", 0.5007, 0.4976, 0.0934], ["Ge", 0.7495, 0.7499, 0.0955], ["Ge", 0.1218, 0.3722, 0.0392], ["Ge", 0.3877, 0.1236, 0.0448], ["Ge", 0.1298, 0.8826, 0.0434], ["Ge", 0.3761, 0.6095, 0.0431], ["Ge", 0.6201, 0.3755, 0.0437], ["Ge", 0.8711, 0.1273, 0.043], ["Ge", 0.6275, 0.8762, 0.0493], ["Ge", 0.8796, 0.6282, 0.0513], ["Ge", 0.9668, 0.2699, 0.9913], ["Ge", 0.2872, 0.9781, 0.9972], ["Ge", 0.9764, 0.7735, 0.0038], ["Ge", 0.273, 0.4681, 0.9909], ["Ge", 0.4873, 0.2634, 0.9922], ["Ge", 0.757, 0.9851, 0.9983], ["Ge", 0.4971, 0.7563, 0.0041], ["Ge", 0.7662, 0.4962, 0.0048], ["O", 0.8655, 0.8749, 0.9816], ["Lu", 0.3737, 0.6742, 0.5779], ["O", 0.379, 0.8509, 0.9853], ["O", 0.6826, 0.4704, 0.8718], ["O", 0.8528, 0.1244, 0.6241], ["O", 0.3457, 0.3299, 0.9774], ["O", 0.172, 0.9572, 0.6938], ["Hf", 0.5559, 0.2242, 0.6276], ["Lu", 0.437, 0.9914, 0.5891], ["O", 0.4767, 0.6912, 0.8699], ["Lu", 0.3241, 0.1821, 0.9058], ["Hf", 0.2653, 0.3, 0.7252], ["Lu", 0.0692, 0.5286, 0.5603], ["O", 0.4622, 0.5395, 0.6171], ["O", 0.82, 0.5998, 0.5909], ["Lu", 0.9779, 0.4743, 0.7477], ["Lu", 0.6279, 0.5049, 0.8006], ["Lu", 0.1538, 0.8781, 0.8518], ["O", 0.5532, 0.7465, 0.95], ["O", 0.325, 0.487, 0.7188], ["Lu", 0.3247, 0.821, 0.7162], ["O", 0.4678, 0.9713, 0.664], ["Lu", 0.7111, 0.6999, 0.7286], ["O", 0.8305, 0.2054, 0.5247], ["O", 0.6232, 0.6936, 0.7902], ["O", 0.5628, 0.3769, 0.6641], ["Lu", 0.8317, 0.9747, 0.6672], ["O", 0.6326, 0.1045, 0.4956], ["O", 0.7655, 0.2343, 0.8659], ["O", 0.0088, 0.7233, 0.9513], ["Lu", 0.9049, 0.5535, 0.6513], ["O", 0.9746, 0.3234, 0.8451], ["O", 0.8153, 0.9878, 0.8602], ["Lu", 0.5263, 0.3476, 0.8765], ["O", 0.2104, 0.1696, 0.7793], ["O", 0.2013, 0.5314, 0.8449], ["Lu", 0.979, 0.1302, 0.8745], ["O", 0.1675, 0.1704, 0.8694], ["Lu", 0.1277, 0.8285, 0.6371], ["O", 0.7655, 0.7128, 0.8761], ["O", 0.4109, 0.1853, 0.7323], ["O", 0.246, 0.9695, 0.6009], ["Lu", 0.3709, 0.0872, 0.8019], ["Hf", 0.8352, 0.2836, 0.803], ["O", 0.0368, 0.6294, 0.7852], ["Lu", 0.2079, 0.5364, 0.6586], ["Hf", 0.5509, 0.0405, 0.7203], ["O", 0.2535, 0.738, 0.8894], ["O", 0.3883, 0.367, 0.4927], ["O", 0.7628, 0.8888, 0.6051], ["Lu", 0.9694, 0.277, 0.652], ["O", 0.6702, 0.6434, 0.6573], ["O", 0.6684, 0.3181, 0.7846], ["Lu", 0.0037, 0.7768, 0.7373], ["O", 0.9721, 0.2393, 0.9344], ["O", 0.4563, 0.4779, 0.8279], ["O", 0.0664, 0.0781, 0.5059], ["O", 0.9383, 0.1246, 0.7974], ["Lu", 0.3843, 0.3867, 0.571], ["Lu", 0.174, 0.9449, 0.539], ["O", 0.9962, 0.3884, 0.5949], ["O", 0.2428, 0.5113, 0.5834], ["Lu", 0.0197, 0.25, 0.5457], ["O", 0.5501, 0.919, 0.8683], ["O", 0.0456, 0.4528, 0.681], ["O", 0.2054, 0.2809, 0.5283], ["O", 0.4849, 0.732, 0.6999], ["Lu", 0.7696, 0.0572, 0.5667], ["O", 0.2802, 0.7192, 0.6379], ["O", 0.1131, 0.6105, 0.4905], ["O", 0.0038, 0.7556, 0.8605], ["Hf", 0.0815, 0.0619, 0.7481], ["Lu", 0.8152, 0.971, 0.7894], ["O", 0.863, 0.3896, 0.9783], ["O", 0.4677, 0.1687, 0.8552], ["O", 0.9784, 0.4238, 0.507], ["Lu", 0.6592, 0.4927, 0.6101], ["O", 0.2596, 0.773, 0.525], ["Lu", 0.2248, 0.1326, 0.6433], ["O", 0.0376, 0.9651, 0.8961], ["Hf", 0.8822, 0.7666, 0.5872], ["Hf", 0.3565, 0.5527, 0.8791], ["O", 0.5227, 0.2226, 0.9371], ["Lu", 0.1647, 0.3377, 0.8362], ["Lu", 0.6494, 0.0694, 0.8815], ["O", 0.7983, 0.3971, 0.6523], ["O", 0.1144, 0.1936, 0.7005], ["Lu", 0.4895, 0.5455, 0.6889], ["O", 0.9394, 0.8186, 0.6577], ["O", 0.4917, 0.8146, 0.5865], ["O", 0.8639, 0.9386, 0.4909], ["O", 0.0328, 0.8592, 0.5707], ["O", 0.6047, 0.082, 0.5913], ["O", 0.9462, 0.5372, 0.8812], ["O", 0.1635, 0.6895, 0.7113], ["Lu", 0.8861, 0.8558, 0.9053], ["O", 0.2375, 0.5317, 0.9397], ["O", 0.0435, 0.6489, 0.6131], ["Lu", 0.8488, 0.3914, 0.9008], ["O", 0.6379, 0.5153, 0.7309], ["O", 0.3361, 0.7324, 0.7799], ["O", 0.8468, 0.7826, 0.7807], ["O", 0.4734, 0.5491, 0.5304], ["O", 0.9282, 0.9826, 0.7275], ["O", 0.6825, 0.8977, 0.7018], ["Lu", 0.4896, 0.8105, 0.8108], ["Lu", 0.4055, 0.8544, 0.9071], ["O", 0.8857, 0.6237, 0.7155], ["O", 0.3987, 0.0005, 0.5185], ["Lu", 0.5838, 0.8119, 0.647], ["O", 0.3264, 0.3573, 0.8805], ["O", 0.2973, 0.0181, 0.941], ["O", 0.5764, 0.3393, 0.5782], ["O", 0.3921, 0.1911, 0.6076], ["O", 0.1059, 0.9117, 0.7831], ["O", 0.7978, 0.746, 0.528], ["O", 0.713, 0.0219, 0.9455], ["O", 0.1542, 0.3988, 0.7674], ["O", 0.6446, 0.1613, 0.6849], ["O", 0.4912, 0.5006, 0.92], ["O", 0.7295, 0.5626, 0.9552], ["Hf", 0.8873, 0.646, 0.8304], ["O", 0.8365, 0.4873, 0.7995], ["Lu", 0.2259, 0.5871, 0.7742], ["O", 0.0822, 0.1715, 0.6054], ["Lu", 0.6971, 0.3373, 0.7124], ["Lu", 0.0996, 0.6269, 0.9028], ["O", 0.65, 0.0425, 0.7764], ["O", 0.4303, 0.9462, 0.7586], ["Hf", 0.6256, 0.6242, 0.9065], ["O", 0.3275, 0.9468, 0.8468], ["O", 0.2628, 0.3285, 0.6604], ["O", 0.8801, 0.3088, 0.7366]]}, "structure_after_r2scan": {"lattice_angstrom": [[11.361, 0.0, 0.0], [0.0, 11.361, 0.0], [0.0, 0.0, 30.188]], "sites_fractional": [["Ge", 0.9831, 0.9931, 0.4628], ["Ge", 0.2621, 0.2724, 0.4708], ["Ge", 0.0135, 0.5031, 0.4602], ["Ge", 0.2231, 0.7123, 0.4711], ["Ge", 0.498, 0.0239, 0.4768], ["Ge", 0.7376, 0.2084, 0.4768], ["Ge", 0.4796, 0.4847, 0.4785], ["Ge", 0.7735, 0.7865, 0.4731], ["Ge", 0.1313, 0.3733, 0.4175], ["Ge", 0.3742, 0.131, 0.4249], ["Ge", 0.1244, 0.8664, 0.4242], ["Ge", 0.375, 0.6162, 0.4254], ["Ge", 0.6295, 0.3731, 0.4342], ["Ge", 0.8667, 0.1251, 0.4189], ["Ge", 0.6137, 0.8783, 0.4299], ["Ge", 0.8704, 0.6333, 0.4251], ["Ge", 0.9985, 0.2487, 0.3748], ["Ge", 0.2506, 0.999, 0.3782], ["Ge", 0.9986, 0.7475, 0.3756], ["Ge", 0.2542, 0.5013, 0.3738], ["Ge", 0.5036, 0.2554, 0.3789], ["Ge", 0.7407, 0.9935, 0.3764], ["Ge", 0.4988, 0.7495, 0.3789], ["Ge", 0.7477, 0.4986, 0.3798], ["Ge", 0.125, 0.125, 0.3293], ["Ge", 0.375, 0.375, 0.3293], ["Ge", 0.125, 0.625, 0.3293], ["Ge", 0.375, 0.875, 0.3293], ["Ge", 0.625, 0.125, 0.3293], ["Ge", 0.875, 0.375, 0.3293], ["Ge", 0.625, 0.625, 0.3293], ["Ge", 0.875, 0.875, 0.3293], ["Ge", 0.0, 0.0, 0.2822], ["Ge", 0.25, 0.25, 0.2822], ["Ge", 0.0, 0.5, 0.2822], ["Ge", 0.25, 0.75, 0.2822], ["Ge", 0.5, 0.0, 0.2822], ["Ge", 0.75, 0.25, 0.2822], ["Ge", 0.5, 0.5, 0.2822], ["Ge", 0.75, 0.75, 0.2822], ["Ge", 0.125, 0.375, 0.2352], ["Ge", 0.375, 0.125, 0.2352], ["Ge", 0.125, 0.875, 0.2352], ["Ge", 0.375, 0.625, 0.2352], ["Ge", 0.625, 0.375, 0.2352], ["Ge", 0.875, 0.125, 0.2352], ["Ge", 0.625, 0.875, 0.2352], ["Ge", 0.875, 0.625, 0.2352], ["Ge", 0.0, 0.25, 0.1882], ["Ge", 0.25, 0.0, 0.1882], ["Ge", 0.0, 0.75, 0.1882], ["Ge", 0.25, 0.5, 0.1882], ["Ge", 0.5, 0.25, 0.1882], ["Ge", 0.75, 0.0, 0.1882], ["Ge", 0.5, 0.75, 0.1882], ["Ge", 0.75, 0.5, 0.1882], ["Ge", 0.125, 0.125, 0.1411], ["Ge", 0.375, 0.375, 0.1411], ["Ge", 0.125, 0.625, 0.1411], ["Ge", 0.375, 0.875, 0.1411], ["Ge", 0.625, 0.125, 0.1411], ["Ge", 0.875, 0.375, 0.1411], ["Ge", 0.625, 0.625, 0.1411], ["Ge", 0.875, 0.875, 0.1411], ["Ge", 0.0009, 0.0033, 0.0919], ["Ge", 0.2483, 0.2503, 0.09], ["Ge", 0.0055, 0.4957, 0.0938], ["Ge", 0.2496, 0.7483, 0.092], ["Ge", 0.5002, 0.0021, 0.0946], ["Ge", 0.7462, 0.2493, 0.0919], ["Ge", 0.501, 0.4952, 0.0937], ["Ge", 0.7498, 0.7505, 0.0964], ["Ge", 0.1226, 0.3771, 0.0394], ["Ge", 0.3837, 0.126, 0.0444], ["Ge", 0.1281, 0.8797, 0.0438], ["Ge", 0.3737, 0.6126, 0.0462], ["Ge", 0.6183, 0.3716, 0.0427], ["Ge", 0.8701, 0.1248, 0.0433], ["Ge", 0.6272, 0.876, 0.0501], ["Ge", 0.8786, 0.6271, 0.0528], ["Ge", 0.965, 0.2738, 0.9946], ["Ge", 0.2856, 0.9769, 0.9986], ["Ge", 0.9804, 0.7636, 0.0045], ["Ge", 0.2736, 0.4794, 0.9919], ["Ge", 0.481, 0.2616, 0.9903], ["Ge", 0.7594, 0.9776, 0.9991], ["Ge", 0.4958, 0.7536, 0.0074], ["Ge", 0.7631, 0.4986, 0.0068], ["O", 0.8619, 0.8602, 0.9863], ["Lu", 0.3823, 0.6573, 0.577], ["O", 0.3802, 0.8511, 0.9886], ["O", 0.6977, 0.4708, 0.8717], ["O", 0.8369, 0.1322, 0.6302], ["O", 0.349, 0.3441, 0.9831], ["O", 0.1698, 0.9605, 0.6965], ["Hf", 0.5093, 0.2157, 0.6402], ["Lu", 0.4284, 0.9756, 0.5923], ["O", 0.4644, 0.6679, 0.872], ["Lu", 0.3261, 0.1419, 0.8925], ["Hf", 0.2443, 0.3047, 0.7215], ["Lu", 0.0588, 0.534, 0.5609], ["O", 0.49, 0.5682, 0.6244], ["O", 0.8816, 0.6043, 0.5781], ["Lu", 0.9737, 0.48, 0.7473], ["Lu", 0.6358, 0.4968, 0.8007], ["Lu", 0.1425, 0.9263, 0.8586], ["O", 0.5412, 0.7282, 0.9527], ["O", 0.3128, 0.4843, 0.7191], ["Lu", 0.3423, 0.8105, 0.711], ["O", 0.4648, 0.9382, 0.6648], ["Lu", 0.7148, 0.6948, 0.7288], ["O", 0.8247, 0.2058, 0.5259], ["O", 0.6262, 0.6832, 0.7919], ["O", 0.5567, 0.374, 0.6676], ["Lu", 0.8452, 0.9646, 0.6632], ["O", 0.628, 0.1035, 0.4989], ["O", 0.7548, 0.2328, 0.8708], ["O", 0.0126, 0.7133, 0.9523], ["Lu", 0.9006, 0.5657, 0.6489], ["O", 0.9673, 0.3206, 0.8498], ["O", 0.8104, 0.9818, 0.8607], ["Lu", 0.5693, 0.3192, 0.8763], ["O", 0.208, 0.1741, 0.7791], ["O", 0.2179, 0.5406, 0.8455], ["Lu", 0.9525, 0.1291, 0.8808], ["O", 0.1411, 0.1428, 0.8677], ["Lu", 0.1329, 0.8025, 0.6393], ["O", 0.759, 0.7081, 0.8786], ["O", 0.3845, 0.1986, 0.7218], ["O", 0.2355, 0.9466, 0.6023], ["Lu", 0.3879, 0.0983, 0.7914], ["Hf", 0.8381, 0.284, 0.8034], ["O", 0.0379, 0.6314, 0.7878], ["Lu", 0.2048, 0.5247, 0.6554], ["Hf", 0.5734, 0.9961, 0.7164], ["O", 0.2352, 0.786, 0.8897], ["O", 0.3783, 0.3659, 0.493], ["O", 0.7579, 0.9039, 0.5991], ["Lu", 0.9649, 0.2813, 0.6511], ["O", 0.7176, 0.6404, 0.6456], ["O", 0.6714, 0.3085, 0.7849], ["Lu", 0.0109, 0.7787, 0.743], ["O", 0.9694, 0.2459, 0.9378], ["O", 0.4747, 0.4391, 0.8303], ["O", 0.0598, 0.0609, 0.507], ["O", 0.9319, 0.1266, 0.7983], ["Lu", 0.3448, 0.3439, 0.5695], ["Lu", 0.1759, 0.9297, 0.538], ["O", 0.0072, 0.3789, 0.5927], ["O", 0.2511, 0.5028, 0.5806], ["Lu", 0.0186, 0.2401, 0.5443], ["O", 0.5355, 0.9025, 0.871], ["O", 0.0393, 0.4487, 0.6818], ["O", 0.2072, 0.2549, 0.5255], ["O", 0.518, 0.7201, 0.7022], ["Lu", 0.7418, 0.0796, 0.5742], ["O", 0.3001, 0.7086, 0.6416], ["O", 0.1144, 0.605, 0.4894], ["O", 0.9965, 0.7706, 0.8612], ["Hf", 0.0822, 0.0591, 0.748], ["Lu", 0.8241, 0.9639, 0.7907], ["O", 0.8642, 0.3943, 0.9822], ["O", 0.4924, 0.1591, 0.8491], ["O", 0.9847, 0.4144, 0.5061], ["Lu", 0.6428, 0.4689, 0.6111], ["O", 0.2694, 0.7634, 0.5233], ["Lu", 0.2038, 0.1106, 0.6451], ["O", 0.0131, 0.9729, 0.9089], ["Hf", 0.8747, 0.7776, 0.5766], ["Hf", 0.367, 0.4986, 0.8786], ["O", 0.5121, 0.2067, 0.9368], ["Lu", 0.1529, 0.3121, 0.834], ["Lu", 0.6428, 0.0492, 0.8802], ["O", 0.797, 0.397, 0.6507], ["O", 0.1011, 0.195, 0.6996], ["Lu", 0.4822, 0.5368, 0.6945], ["O", 0.94, 0.8133, 0.6439], ["O", 0.4935, 0.8064, 0.5818], ["O", 0.8704, 0.9076, 0.4889], ["O", 0.0366, 0.825, 0.5605], ["O", 0.5802, 0.0892, 0.6023], ["O", 0.9581, 0.5447, 0.8816], ["O", 0.1646, 0.7051, 0.7116], ["Lu", 0.8759, 0.8503, 0.9096], ["O", 0.2514, 0.5404, 0.9389], ["O", 0.0757, 0.627, 0.6227], ["Lu", 0.8601, 0.4029, 0.9031], ["O", 0.6455, 0.5094, 0.7297], ["O", 0.3522, 0.7199, 0.7745], ["O", 0.8438, 0.7778, 0.7822], ["O", 0.4919, 0.5405, 0.5317], ["O", 0.9304, 0.9743, 0.7264], ["O", 0.697, 0.8802, 0.6946], ["Lu", 0.4925, 0.7956, 0.8114], ["Lu", 0.4012, 0.8338, 0.9116], ["O", 0.8933, 0.6336, 0.7147], ["O", 0.3974, 0.998, 0.5199], ["Lu", 0.5931, 0.7786, 0.6393], ["O", 0.306, 0.3271, 0.8773], ["O", 0.2936, 0.0128, 0.9424], ["O", 0.5311, 0.3241, 0.5867], ["O", 0.3602, 0.1642, 0.6093], ["O", 0.0938, 0.9185, 0.7879], ["O", 0.7522, 0.7414, 0.5265], ["O", 0.7182, 0.0016, 0.9446], ["O", 0.1433, 0.4014, 0.7695], ["O", 0.6222, 0.1515, 0.6915], ["O", 0.5075, 0.4693, 0.9204], ["O", 0.731, 0.5642, 0.9566], ["Hf", 0.8864, 0.6506, 0.8331], ["O", 0.8373, 0.488, 0.8002], ["Lu", 0.2232, 0.5888, 0.7751], ["O", 0.0667, 0.154, 0.6046], ["Lu", 0.7, 0.3276, 0.7118], ["Lu", 0.1152, 0.6437, 0.8976], ["O", 0.6509, 0.0048, 0.7767], ["O", 0.434, 0.9414, 0.7561], ["Hf", 0.6217, 0.6122, 0.9071], ["O", 0.3181, 0.9963, 0.8456], ["O", 0.2549, 0.3303, 0.6544], ["O", 0.8796, 0.3108, 0.7382]]}, "definitions": "The barrier for holes is the channel's valence edge less the insulator's, and that for electrons is the insulator's conduction edge less the channel's. By our own rule, the glass's valence edge passes over one filled level for every 20 anions, which in oxides usually puts it 0.2 to 0.7 eV under the highest, and with nitrogen can put it further. Its conduction edge passes over up to as many empty levels that are spread over fewer than ten atoms.", "run_times": ["r²SCAN and HSE06 on the channel's crystal in our DFT code (8 atoms): 44 s on 16 vCPUs (Intel Xeon).", "melt, quench and vibrations of the glass with PET-MAD, 6 runs (104 atoms): 2,492 to 2,646 s each on 4 vCPUs (AMD EPYC).", "r²SCAN relaxation of the glass in our DFT code, 6 runs (104 atoms): 141 to 782 s each on 16 vCPUs (AMD EPYC, Intel Xeon).", "levels of the glass in our DFT code, once with HSE06 and twice with dielectric-dependent PBE0, 6 runs (104 atoms): 577 to 1,160 s each on 16 vCPUs (AMD EPYC, Intel Xeon).", "melt and quench of the insulator on the channel with PET-MAD, 10 runs (221 atoms): 728 to 1,458 s each on 16 vCPUs (AMD EPYC, Intel Xeon).", "r²SCAN relaxation of the stack in our DFT code, 10 runs (221 atoms): 308 to 902 s each on 16 vCPUs (AMD EPYC, Intel Xeon)."]}